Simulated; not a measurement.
{"formula": "Sc3Ir2In4", "space_group": "P-6", "property": "Mössbauer parameters", "of": {"nucleus": "193Ir"}, "method": {"name": "r²SCAN", "program": "dft", "known_error": "These runs use the DFT code's usual PAW data, as the ground state did."}, "notes": ["The hyperfine field rests on the calculated magnetic order, leaves out its orbital and dipolar parts, which can be as large, and isn't given as a value. It has hardly been tested at this nucleus, and may be several times off.", "Spin–orbit coupling is left out, which can move the gradients at and beside Ir and In. In our tests it moved some heavy elements' by next to nothing, and Bi's in Bi₂Se₃ by over half.", "The gradients are those of the magnetic state, whose order, uneven filling of the orbitals or slight distortion can give a site a gradient or an asymmetry that the structure's symmetry forbids."], "caution": "The crystal's structure or ground state is in some doubt; see the notes after the results.", "values": {"sites": {"Ir1": {"isomer_shift_mm_per_s": -0.45, "quadrupole_splitting_mm_per_s": 4.77, "Vzz_1e21_V_per_m2": 30.9, "asymmetry": 0, "Vzz_axis": "along c", "contact_hyperfine_field_T": null}, "Ir2": {"isomer_shift_mm_per_s": 1.2, "quadrupole_splitting_mm_per_s": 5.39, "Vzz_1e21_V_per_m2": 35.0, "asymmetry": 0, "Vzz_axis": "along c", "contact_hyperfine_field_T": null}}, "mean_isomer_shift_mm_per_s": 0.37}, "structure": {"cell": {"a": 7.814, "c": 3.415}, "sites": [["Sc", "3j", 0.0407, 0.4059, 0], ["Ir", "1a", 0, 0, 0], ["Ir", "1d", "1/3", "2/3", 0.5], ["In", "1f", "2/3", "1/3", 0.5], ["In", "3k", 0.2744, 0.27, 0.5]], "relaxed_in": "r²SCAN", "starting_structure": "a calculated one, made by putting other elements into a structure from the Materials Project or the Crystallography Open Database and relaxing it with the learned potential PET-OMat"}, "ground_state": {"method": "r²SCAN", "program": "dft", "energy_above_hull_meV_per_atom": 0, "magnetic_order": "ferromagnetic", "kind_of_order_is_decided_in_this_method": false}, "notes_on_the_results": {"notes": ["The parameters are for atoms at rest. Velocities are for the γ ray of 73 keV. The splitting has the sign of eQVzz, for the ground level's tabulated quadrupole moment Q of +751 mb (Stone, IAEA, INDC(NDS)-0833, 2021). A site's number counts its element's sites in the structure's order.", "At Ir1 the calculation gives a contact hyperfine field of +49.7 T, counted as positive along the crystal's net spin moment.", "At Ir2 the calculation gives a contact hyperfine field of +1.2 T, counted as positive along the crystal's net spin moment.", "By Löwdin's projections in the DFT code, Ir1's d orbitals hold 8.19 electrons, and dxy + dx²−y² − (dxz + dyz)/2 − dz² is +0.15, with z along the axis of Vzz; Ir2's d orbitals hold 8.10 electrons, and dxy + dx²−y² − (dxz + dyz)/2 − dz² is +0.03, with z along the axis of Vzz. These counts move charge from anions to cations, so they compare only between sites with like neighbours, and to about 0.03 electron. A positive imbalance makes Vzz more positive, but uneven p orbitals, which aren't counted, often outweigh it.", "The isomer shift is against Ir metal, from the density at the nucleus by a straight line that is fitted to the measured shifts of 7 sites. So few sites make the known error itself unsure, and five of them are complex ions, which we calculated in salts of our own choice.", "The remaining notes are on the crystal's structure and ground state.", "The magnetic order is undecided, since the lowest states are too close to rank with confidence. DFT often gives a metal weak moments that the real one lacks, so this one's may not be real."]}, "run_times": {"this_property": ["r²SCAN single point with electric field gradients (9 atoms, 2,592 k-points, spin-polarised): 3.5 min on 16 vCPUs (Intel Xeon).", "r²SCAN single point with electric field gradients on a coarser k-mesh as a check (9 atoms, 1,216 k-points, spin-polarised): 3.5 min on 4 vCPUs (Intel Xeon).", "r²SCAN single point (9 atoms, 720 k-points, spin-polarised): 57 s on 16 vCPUs (AMD EPYC).", "Together these used 85 vCPU-minutes."]}}